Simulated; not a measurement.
{"formula": "Cs3SrZn2F9", "space_group": "P-3m1", "property": "band gap", "method": {"name": "HSE06, without phonons or spin–orbit coupling, but for the values that name the coupling", "program": "dft"}, "values": {"band_gap_eV": 7.29, "gap_type": "direct", "valence_top_at": "Γ", "conduction_bottom_at": "Γ", "least_direct_gap_eV": 7.29, "band_gap_with_spin_orbit_eV": 7.28}, "structure": {"cell": {"a": 6.179, "c": 7.611}, "sites": [["Cs", "1a", 0, 0, 0], ["Cs", "2d", "1/3", "2/3", 0.3257], ["Sr", "1b", 0, 0, 0.5], ["Zn", "2d", "1/3", "2/3", 0.8467], ["F", "3e", 0.5, 0, 0], ["F", "6i", 0.1802, 0.8198, 0.6878]], "relaxed_in": "r²SCAN", "starting_structure": "a calculated one from the Alexandria database"}, "ground_state": {"method": "r²SCAN", "program": "dft", "energy_above_hull_meV_per_atom": 29, "band_gap_eV": 5.68, "magnetic_order": "none"}, "notes_on_the_results": {"notes": ["The valence bands are as high at K, to within 0.01 eV.", "The gap with spin–orbit coupling is HSE06's, less the 0.01 eV that the coupling takes from the gap in r²SCAN on this structure."], "on_the_method": {"known_error": "In our tests on 19 halides to which it gave over 6 eV, HSE06 was 2 eV narrower than the measured gap on average."}}, "run_times": {"this_property": ["HSE06 single point with band energies (15 atoms, 18 k-points, bands at 2 k-points): 17 s on 16 vCPUs (AMD EPYC).", "r²SCAN+SOC single point with band energies (15 atoms, 36 k-points, with a search for the band edges over many further k-points): 17 s on 16 vCPUs (Intel Xeon).", "Together these used 9.1 vCPU-minutes.", "Of these, the runs added for a study of the band edges with spin–orbit coupling (methods run: r²SCAN+SOC) used 4.5 vCPU-minutes.", "A calculation may also rest on runs that weren't added for it."]}}